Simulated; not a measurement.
{"formula": "Bi2ScCrO6", "space_group": "P2_1/c", "property": "band gap and magnetic moments under pressure", "method": {"name": "r²SCAN+U (U = 1 eV on Cr), from cells of slightly less and more volume with the shape and atoms relaxed, at 0 K", "program": "dft", "known_error": "In our tests of r²SCAN on nine mostly stiff crystals without moments, the gap's dE/d ln V was on average 1.0 eV from the measured one and its dE/dP 7 meV per GPa, though a soft crystal's error per GPa can be many times that, and those tests say nothing of a magnet's slopes."}, "notes": ["The slopes leave out spin–orbit coupling, which can change them.", "The remaining notes are on the crystal's structure and ground state.", "In our tests on oxides, the gap in r²SCAN with a U missed measured ones by 0.5 eV on average, and was about as often too wide as too narrow.", "With spin–orbit coupling a gap in r²SCAN+U is usually too narrow, so it needn't be nearer the real one than the gap without.", "r²SCAN+U can choose the wrong magnetic order, or give one to a crystal that really has none."], "values": {"gap_slope_with_pressure_meV_per_GPa": 7.5, "gap_slope_with_log_volume_eV": -1.33, "least_direct_gap_slope_with_log_volume_eV": -1.08, "log_moment_slope_with_log_volume": 0.2, "hydrostatic_bulk_modulus_GPa": 178}, "structure": {"cell": {"a": 5.471, "b": 5.72, "c": 9.595, "beta": 124.7}, "sites": [["Bi", "4e", 0.2582, 0.0453, 0.7492], ["Sc", "2a", 0, 0, 0], ["Cr", "2d", 0.5, 0, 0.5], ["O", "4e", 0.1552, 0.0291, 0.2568], ["O", "4e", 0.2451, 0.6906, 0.0476], ["O", "4e", 0.364, 0.2029, 0.0489]], "relaxed_in": "r²SCAN+U (U = 1 eV on Cr)", "starting_structure": "a calculated one from the Alexandria database"}, "ground_state": {"method": "r²SCAN+U", "program": "dft", "energy_above_hull_meV_per_atom": 34, "band_gap_eV": 2.57, "band_gap_with_spin_orbit_eV": 2.15, "magnetic_order": "antiferromagnetic"}, "notes_on_the_results": {"notes": ["With 2% less and more volume (steps of 0.02 in ln V), and the shape and atoms relaxed, in the same magnetic order, the pressure changes by +3.72 and −3.40 GPa, which is a bulk modulus of 178 GPa. Each 1% of volume changes a by 0.31%, b by 0.35% and c by 0.33%, and the angles too.", "The r²SCAN+U gap changes by +27 meV when squeezed and by −27 meV when stretched, so dE/d ln V is −1.33 eV and dE/dP is 7.5 meV per GPa.", "The least direct gap changes by +19 meV when squeezed and by −24 meV when stretched, so its dE/d ln V is −1.08 eV and its dE/dP is 6.1 meV per GPa.", "The integral of the spin density's size, which is 0.32 μB per atom, changes by −0.39% when squeezed and by +0.40% when stretched, so d ln m/d ln V is 0.20."]}, "run_times": {"this_property": ["r²SCAN+U relaxation in a fixed cell, 7 runs (20 atoms, 150 k-points, spin-polarised): from 42 s (2 steps) to 78 s (5 steps) on 16 vCPUs (AMD EPYC), summing to 6.9 min.", "r²SCAN+U single point with band energies, 3 runs (20 atoms, 150 k-points, spin-polarised): from 29 s (bands at 63 k-points) to 35 s (bands at 83 k-points) on 16 vCPUs (AMD EPYC), summing to 98 s.", "Together these used 2.3 vCPU-hours."]}}